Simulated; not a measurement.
{"step": "Ti(C6H6)(NH2)* → Ti(C6H6)* + NH2*", "abbreviations": {"C6H6": "benzene, C6H6"}, "face": "TiN(100)", "about": "Part of a network of reactions for the thermal atomic layer deposition of TiN on itself. The slab was cut from the crystal at rev-vdW-DF2's lattice (a = 4.230 Å), and is 6.4 Å thick, with its lowest 50% of atoms held and N and Ti outermost. In rev-vdW-DF2 it had the lowest surface energy of 6 endings with the film's own formula, of 6 low-index faces that aren't polar, each in its smallest cell. In rev-vdW-DF2's tests of this slab with Cl, CO and an adatom, a finer k-mesh than the energies' moved an energy of adsorption by up to 0.03 eV (1.4%), a wider cell (where the site was the same) by 0.010 eV (0.5%), and more held layers by 0.12 eV (6.2%), where the percentages are of those energies' mean size. Its low work function can bring the program's warning of density in the vacuum, but 7.5 Å more vacuum moved the energies of NH₃, NH₂ and Br by under 0.001 eV (0.1% of their binding). Vibrations are taken on a rigid slab, so by the reduced mass the stretch of a bond to one of its N, other than H's, can be a quarter or more too low.", "method": "Plane-wave PAW DFT in our DFT code. rev-vdW-DF2 made the structures and vibrations, from starts that learned potentials proposed, and r²SCAN+rVV10, optB88-vdW and RPBE are single points on those structures. optB88-vdW is close kin to rev-vdW-DF2, so their agreement shows little, and RPBE has no dispersion, so it binds large fragments too weakly. A star marks what is adsorbed. Each fragment is alone in its cell on a clean face, where a film that grows is crowded and rough. Energies are electronic, with no zero-point energy unless they say so. The slab is Ti48N48, with its lowest 48 atoms held, in a cell of 1.07 nm² by 25 Å, with a dipole correction. Its k-mesh is 2×2 shifted for structures and 3×3 for energies, which are extrapolated from a Gaussian smearing of 0.2 eV. Each energy had a search for lower electronic states. rev-vdW-DF2's also tested for a magnet, and the other methods have spin only where it found one. Wavenumbers are with the slab held still, so by the reduced mass the stretch of a bond to one of its atoms is too low, by up to about half where that atom is much the lighter. Reactants and products are each at their lowest found, and apart, from runs that aren't among those timed here. Atoms count as bonded within 1.22 times the sum of their covalent radii plus 0.1 Å, and hollows of different stacking aren't told apart.", "search": "The learned potential PET-MAD began 18 scans and 40 guesses with the bonds half made, and refined the lowest, which it also tried at 24 other places. Another learned potential climbed from 32 copies of the lowest tops. DFT tried 4 of the lowest paths, and a lower one may exist. Moves between sites and conformers are taken to be faster than the step. One calculator jumped between all these structures, which is the likely cause of any warning on its trajectory's energy.", "known_errors": ["Against 15 barriers of small molecules on Ru, Rh, Ir and NiAl, derived from measurements (three are those of functionals that match molecular beams, one of them RPBE), the mean absolute error was 0.41 eV (46% of the mean size) in rev-vdW-DF2, 0.50 (55%) in r²SCAN+rVV10, 0.35 (39%) in optB88-vdW and 0.16 (18%) in RPBE. On average rev-vdW-DF2 put the 7 from the gas 0.56 eV (77%) too low, the 5 splittings on the surface 0.29 eV (31%) too low and the 3 recombinations 0.28 eV (22%) too high. In rev-vdW-DF2, 29 differences between them of over 0.2 eV (0.87 on average) were 58% off, and 86% had the right sign. So rev-vdW-DF2 missed our pass mark (0.2 eV and 25%, with differences under 50% off and 85% right in sign). RPBE met it. Trends between faces are barely tested. No measured case had a halogen, a precursor or a large ligand, or was on Mo or a silicide.", "In all 26 whole reactions that were checked against tabulated enthalpies (of metal halides, carbonyls and RuO₄), all four methods put the way from the gaseous precursor to the film too far uphill, by a mean 1.6 to 1.9 eV a molecule (47% to 57% of the mean size). Their spread doesn't show this error, and how it's shared among the steps is unknown.", "A random 162 steps were searched again on PET-MAD alone, about three times as hard and from another seed. In rev-vdW-DF2 its top was over 0.1 eV lower (about 14% of a typical barrier) in 24, and that much higher in 11. Only 10 of the lower ones were converged saddles that lead to the products, and those were at most 0.5 eV lower.", "As a test of the program alone, VASP made r²SCAN+rVV10 single points on the same structures for 1099 steps of smaller fragments without spin. Its barriers differed from our DFT code's by a mean 0.004 eV (0.6% of their mean size), and by at most 0.03."], "outcome": "The top is a saddle that was converged on DFT's forces, with a negative curvature along its mode. DFT relaxations from its two sides gave the structures before and after it. Those could stop at 0.05 eV/Å, so either may be a shelf and no true minimum.", "top_above_the_reactants_eV": {"rev-vdW-DF2": 1.52, "r²SCAN+rVV10": 1.48, "optB88-vdW": 1.49, "RPBE": 1.38, "range": "0.14 eV, 10% of their mean size (0.04 eV without RPBE)"}, "reaction_energy_eV": {"rev-vdW-DF2": 1.41, "r²SCAN+rVV10": 1.43, "optB88-vdW": 1.36, "RPBE": 1.07, "range": "0.36 eV, 27% of their mean size (0.07 eV without RPBE)", "signs": "agree"}, "rates": {"about": "By transition-state theory, at kT/h over the highest in free energy of the top and the two sides, with no tunnelling, diffusion or count of equivalent paths. Where two fragments meet, a constant is per site, and is to be multiplied by both coverages. The adsorbate's atoms vibrate harmonically on a rigid slab, with imaginary modes and those under 50 cm⁻¹ raised to that, which understates the entropy of what is loosely bound.", "°C": [200, 300, 400], "forward": {"rev-vdW-DF2_zero_point_change_to_the_top_eV": -0.02, "rev-vdW-DF2_prefactor_over_the_top_at_300_°C_per_s": "7.5e+12", "log10_rate_constant_per_s": {"rev-vdW-DF2": [-3.1, -0.3, 1.7], "r²SCAN+rVV10": [-2.6, 0.1, 2.0], "optB88-vdW": [-2.8, 0.0, 1.9], "RPBE": [-1.6, 0.9, 2.7], "range": [1.5, 1.2, 1.0], "range_without_RPBE": [0.5, 0.4, 0.3]}}, "backward": {"rev-vdW-DF2_zero_point_change_to_the_top_eV": 0.01, "rev-vdW-DF2_prefactor_over_the_top_at_300_°C_per_s": "8.6e+11", "log10_rate_constant_per_s": {"rev-vdW-DF2": [10.8, 10.9, 11.1], "r²SCAN+rVV10": [11.4, 11.4, 11.5], "optB88-vdW": [10.4, 10.7, 10.8], "RPBE": [8.6, 9.1, 9.5], "range": [2.8, 2.3, 2.0], "range_without_RPBE": [1.0, 0.7, 0.7]}}}, "in_rev-vdW-DF2": {"apart": {"Ti(C6H6)(NH2)*": "Ti to 1 N and 4 Ti; N to 1 Ti", "Ti(C6H6)*": "Ti to 1 N and 4 Ti", "NH2*": "N to 1 Ti"}, "along_the_path": {"before": {"eV_against_the_top_on_the_structures_mesh": -1.53, "parting_Ti1–N14_Å": 2.07, "bonded": "Ti to 1 N and 4 Ti; N to 1 Ti"}, "top": {"eV_against_the_top_on_the_structures_mesh": 0.0, "parting_Ti1–N14_Å": 3.37, "bonded": "Ti to 1 N and 4 Ti; N to 2 Ti"}, "after": {"eV_against_the_top_on_the_structures_mesh": -0.01, "parting_Ti1–N14_Å": 3.65, "bonded": "Ti to 1 N and 4 Ti; N to 2 Ti"}}, "at_the_top": {"bonds_to_the_slab_Å": {"Ti1–N(s)": [1.95], "Ti1–Ti(s)": [2.87, 3.01, 3.02, 3.05], "N14–Ti(s)": [2.25, 2.3]}, "own_bonds_Å": {"Ti1–C2": 2.34, "Ti1–C4": 2.3, "C2–C4": 1.43, "Ti1–C6": 2.34, "C4–C6": 1.43, "Ti1–C8": 2.29, "C6–C8": 1.4, "Ti1–C10": 2.17, "C8–C10": 1.46, "Ti1–C12": 2.29, "C2–C12": 1.4, "C10–C12": 1.46}, "bader_charge_e": -0.23, "bader_charges_e": {"Ti1": 1.21, "C2": -0.13, "C4": -0.19, "C6": -0.12, "C8": -0.15, "C10": -0.3, "C12": -0.14, "N14": -1.21}, "work_function_eV": {"clean": 3.17, "with_it": 3.34}, "d_band_centre_of_the_bonded_atoms_when_clean_eV": 0.79, "moment_of_the_cell_μB": 0.98, "largest_move_of_a_slab_atom_Å": 0.19, "wavenumbers_cm-1": "85i 49 54 72 112 127 169 235 307 325 334 361 366 384 574 582 589 593 640 709 723 736 766 766 847 881 922 960 979 1000 1063 1115 1128 1291 1317 1373 1391 1428 1463 1473 3029 3082 3084 3096 3097 3121 3312 3413", "structure_Å": "Ti1 0.00 0.00 1.95; C2 -1.09 -0.50 3.96; H3 -2.10 -0.25 4.27; C4 -0.02 0.42 4.20; H5 -0.20 1.35 4.74; C6 1.31 0.02 3.88; H7 2.15 0.68 4.14; C8 1.56 -1.15 3.16; H9 2.58 -1.42 2.87; C10 0.45 -1.98 2.70; H11 0.66 -2.99 2.32; C12 -0.87 -1.68 3.24; H13 -1.70 -2.35 3.02; N14 -1.63 2.94 1.79; H15 -2.12 2.25 2.37; H16 -1.17 3.61 2.43; Ti(s) -2.14 -0.36 -0.13; Ti(s) -0.46 2.29 -0.02; Ti(s) 2.15 0.53 -0.10; Ti(s) 0.44 -2.03 -0.04; N(s) -0.01 0.14 0.00; Ti(s) -2.83 3.78 0.02"}}, "run_times": ["a search for a fragment's poses with the learned potential PET-MAD (112 atoms): 1,016 s on 16 vCPUs (Intel Xeon).", "a search for a step's saddles with the learned potential PET-MAD (112 atoms): 1,968 s on 16 vCPUs (AMD EPYC).", "rev-vdW-DF2 search for a saddle and its ends in our DFT code, with the learned potential PET-MAD choosing the steps, 2 runs (112 atoms): 1,998 to 5,261 s each on 16 vCPUs (AMD EPYC, Intel Xeon).", "rev-vdW-DF2 relaxation of a slab in our DFT code (96 atoms): 72 s on 16 vCPUs (Intel Xeon).", "rev-vdW-DF2 single point on a slab in our DFT code, with a search for lower electronic states, 2 runs (96 atoms): 53 to 339 s each on 16 vCPUs (AMD EPYC, Intel Xeon).", "r²SCAN+rVV10 single point on a slab in our DFT code, with a search for lower electronic states (96 atoms): 141 s on 16 vCPUs (AMD EPYC).", "optB88-vdW single point on a slab in our DFT code, with a search for lower electronic states (96 atoms): 53 s on 16 vCPUs (AMD EPYC).", "RPBE single point on a slab in our DFT code, with a search for lower electronic states (96 atoms): 125 s on 16 vCPUs (Intel Xeon).", "searches for saddles and their ends with a learned potential, and not DFT (112 atoms): 42 s on one shared H100.", "rev-vdW-DF2 single point on a slab in our DFT code, with a search for lower electronic states (112 atoms): 564 s on 32 vCPUs (AMD EPYC).", "r²SCAN+rVV10 single point on a slab in our DFT code, with a search for lower electronic states (112 atoms): 539 s on 32 vCPUs (Intel Xeon).", "optB88-vdW single point on a slab in our DFT code, with a search for lower electronic states (112 atoms): 438 s on 32 vCPUs (Intel Xeon).", "RPBE single point on a slab in our DFT code, with a search for lower electronic states (112 atoms): 1,046 s on 32 vCPUs (Intel Xeon).", "rev-vdW-DF2 force constants of an adsorbate by finite differences in our DFT code, 3 runs (112 atoms): 1,091 to 3,434 s each on 16 vCPUs (AMD EPYC, Intel Xeon)."]}